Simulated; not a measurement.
{"step": "Rh(acac)(cod)* → Rh(CH3C(O)CHC(CH2)O)(cod)* + H*", "covered_by": "Al*, 10 in the cell, or 5.6 a nm²", "abbreviations": {"acac": "acetylacetonate, C5H7O2", "cod": "1,5-cyclooctadiene, C8H12"}, "face": "Rh(211)", "about": "Part of a network of reactions for the thermal atomic layer deposition of Rh on itself. The slab was cut from the crystal at rev-vdW-DF2's lattice (a = 3.811 Å), and is 8.4 Å thick, with its lowest 50% of atoms held. It has (111) terraces three atoms wide, between (100) steps. In rev-vdW-DF2's tests of this slab with Cl, CO and an adatom, a finer k-mesh than the energies' moved an energy of adsorption by up to 0.02 eV (1.3%), a wider cell (where the site was the same) by 0.006 eV (0.4%), and more held layers by 0.03 eV (1.7%), where the percentages are of those energies' mean size. The clean slab has no moment in rev-vdW-DF2, but r²SCAN+rVV10 has a magnetic state that is 2 meV an atom lower, which isn't used.", "method": "Plane-wave PAW DFT in our DFT code. rev-vdW-DF2 made the structures and vibrations, from starts that learned potentials proposed, and r²SCAN+rVV10, optB88-vdW and RPBE are single points on those structures. optB88-vdW is close kin to rev-vdW-DF2, so their agreement shows little. RPBE has no dispersion, so it binds large fragments too weakly, to the slab and to each other. A star marks what is adsorbed. Energies are electronic, with no zero-point energy unless they say so. PET-MAD ran with D3 dispersion. The slab is Rh120, with its lowest 60 atoms held, in a cell of 1.78 nm² by 27.5 Å, with a dipole correction. Its k-mesh is 2×2 shifted for structures and 2×2 shifted for energies, which are extrapolated from a Gaussian smearing of 0.2 eV. Each energy had a search for lower electronic states. rev-vdW-DF2's also tested for a magnet, and the other methods have spin only where it found one. In a bond or a structure the slab's atoms are marked (s) and the layer's (l), and z is from the slab's highest atom under the layer alone. Atoms count as bonded within 1.22 times the sum of their covalent radii plus 0.1 Å, and hollows of different stacking aren't told apart. Wavenumbers are with the slab held still, so by the reduced mass the stretch of a bond to one of its atoms is too low, by up to about half where that atom is much the lighter. The layer is held still too, so the stretch of a heavy atom's bond to one of its light atoms can be several times too low. The layer serves as the surface. Its atoms stay near their places in the lowest arrangement found in which all touch the slab, and none of the slab's moves by over about 1.8 Å. Each energy is taken against that layer alone. Whatever the equation names is added to the whole layer. Whether such a layer would form, or last at a process's temperature, isn't tested here. Each reactant and product is at its lowest found, in a cell of its own with the whole layer.", "the_layer_alone_in_rev-vdW-DF2": {"copies_by_their_bonds": {"Al to 5 Rh": 10}, "contacts_of_bonding_length_between_copies": {"Al–Al": 10}}, "search": "The learned potential PET-MAD began 18 scans and 40 guesses with the bonds half made, and refined the lowest. DFT tried 3 of its lowest paths, and a lower one may exist. Moves between sites are taken to be faster than the step.", "known_errors": ["Against 15 barriers of small molecules on Ru, Rh, Ir and NiAl, derived from measurements (three are those of functionals that match molecular beams, one of them RPBE), the mean absolute error was 0.41 eV (46% of the mean size) in rev-vdW-DF2, 0.50 (55%) in r²SCAN+rVV10, 0.35 (39%) in optB88-vdW and 0.16 (18%) in RPBE. On average rev-vdW-DF2 put the 7 from the gas 0.56 eV (77%) too low, the 5 splittings on the surface 0.29 eV (31%) too low and the 3 recombinations 0.28 eV (22%) too high. In rev-vdW-DF2, 29 differences between them of over 0.2 eV (0.87 on average) were 58% off, and 86% had the right sign. So rev-vdW-DF2 missed our pass mark (0.2 eV and 25%, with differences under 50% off and 85% right in sign). RPBE met it. Trends between faces are barely tested. No measured case had a halogen, a precursor or a large ligand, or was on Mo or a silicide.", "In all 26 whole reactions that were checked against tabulated enthalpies (of metal halides, carbonyls and RuO₄), all four methods put the way from the gaseous precursor to the film too far uphill, by a mean 1.6 to 1.9 eV a molecule (47% to 57% of the mean size). Their spread doesn't show this error, and how it's shared among the steps is unknown.", "That check is of clean faces. Among spectators only two values were checked, water's binding among O on Ru and CO's barrier to burning among O on Rh (with 0.44 of a layer, against the measured 0.5), and the mean absolute error was 0.18 eV (20% of the mean size) in rev-vdW-DF2, 0.33 (37%) in r²SCAN+rVV10, 0.18 (21%) in optB88-vdW and 0.27 (30%) in RPBE. These are too few for a pass.", "A lower arrangement may exist. A fragment that is no step's reactant has seldom had such a start.", "Of 161 random states and tops on covered faces, a search twice as long from another seed found one lower by over 0.1 eV for 29 (18%), by 1.12 eV at most, and only a higher one for 25. It found one for 1 of the 2 that had none.", "In 14 random cases with no spin in the narrower cells, VASP's r²SCAN+rVV10 gave the saddles' heights over their two ends within 0.008 eV of this program's on average (1.0% of their mean size), and 0.04 eV at worst."], "outcome": "The top is a saddle that was converged on DFT's forces, with a negative curvature along its mode. DFT relaxations from its two sides gave the structures before and after it. Those could stop at 0.05 eV/Å, so either may be a shelf and no true minimum.", "top_above_the_reactants_eV": {"covered": {"rev-vdW-DF2": 0.53, "r²SCAN+rVV10": 0.57, "optB88-vdW": 0.65, "RPBE": 0.56, "range": "0.12 eV, 21% of their mean size (0.12 eV without RPBE)"}, "clean": {"rev-vdW-DF2": 0.39, "r²SCAN+rVV10": 0.38, "optB88-vdW": 0.5, "RPBE": 0.58}}, "top_above_the_free_molecule_eV": {"covered": {"rev-vdW-DF2": -2.68, "r²SCAN+rVV10": -3.19, "optB88-vdW": -2.76, "RPBE": 0.16, "range": "3.35 eV, 152% of their mean size (0.51 eV without RPBE)", "signs": "differ, but only by RPBE's"}, "clean": {"rev-vdW-DF2": -3.12, "r²SCAN+rVV10": -3.87, "optB88-vdW": -2.96, "RPBE": 0.42}}, "rise_of_the_top_from_the_clean_face_eV": {"rev-vdW-DF2": 0.44, "r²SCAN+rVV10": 0.69, "optB88-vdW": 0.2, "RPBE": -0.26, "range": "0.95 eV, 239% of their mean size (0.49 eV without RPBE)", "signs": "differ, but only by RPBE's"}, "rates": {"about": "By transition-state theory, at kT/h over the highest in free energy of the top and the two sides, with no tunnelling, diffusion or count of equivalent paths. Where two fragments meet, a constant is per site, and is to be multiplied by both coverages. The adsorbate's atoms vibrate harmonically on a rigid slab, with imaginary modes and those under 50 cm⁻¹ raised to that, which understates the entropy of what is loosely bound. They leave out the layer's own vibrations and the entropy of its arrangements. The products apart have no energy here, so no rise to them is counted.", "°C": [200, 300, 400], "forward": {"rev-vdW-DF2_zero_point_change_to_the_top_eV": -0.16, "rev-vdW-DF2_prefactor_over_the_top_at_300_°C_per_s": "6.9e+12", "log10_rate_constant_per_s": {"rev-vdW-DF2": [8.8, 9.6, 10.1], "r²SCAN+rVV10": [8.4, 9.2, 9.8], "optB88-vdW": [7.5, 8.5, 9.2], "RPBE": [8.5, 9.3, 9.9], "range": [1.3, 1.1, 0.9], "range_without_RPBE": [1.3, 1.1, 0.9]}}, "from_the_gas": {"about": "Of an ideal gas that is trapped at every collision, and then either leaves or takes this step, on 15 sites a nm².", "collisions_per_site_and_s_at_10_Pa": [4600.0, 4200.0, 3800.0], "log10_chance_per_collision": {"rev-vdW-DF2": [0.0, 0.0, 0.0], "r²SCAN+rVV10": [0.0, 0.0, 0.0], "optB88-vdW": [0.0, 0.0, 0.0], "RPBE": [-6.8, -6.8, -6.7], "range": [6.8, 6.8, 6.7], "range_without_RPBE": [0.0, 0.0, 0.0]}}}, "in_rev-vdW-DF2": {"apart": {"Rh(acac)(cod)*": "Rh to 1 Al and 2 Rh; O to 2 Al (×2); C to 1 Rh"}, "along_the_path": {"before": {"eV_against_the_top_on_the_structures_mesh": -0.42, "parting_C11–H14_Å": 1.1, "bonded": "Rh to 2 Al and 1 Rh; O to 2 Al (×2); C to 1 Rh"}, "top": {"eV_against_the_top_on_the_structures_mesh": 0.0, "parting_C11–H14_Å": 1.47, "bonded": "Rh to 2 Al and 1 Rh; O to 2 Al (×2); C to 1 Rh (×2); H to 2 Rh"}, "after": {"eV_against_the_top_on_the_structures_mesh": -0.28, "parting_C11–H14_Å": 2.14, "bonded": "Rh to 2 Al and 1 Rh; O to 2 Al (×2); C to 1 Rh (×2); H to 3 Rh"}}, "at_the_top": {"bonds_to_the_slab_Å": {"Rh1–Rh(s)": [2.68], "Rh1–Al(l)": [2.83, 2.96], "O7–Al(l)": [1.89, 2.06], "C10–Rh(s)": [2.17], "C11–Rh(s)": [2.28], "H14–Rh(s)": [1.74, 2.01], "O15–Al(l)": [1.88, 1.98]}, "own_bonds_Å": {"C2–C6": 1.49, "Rh1–O7": 2.18, "C6–O7": 1.4, "C6–C8": 1.34, "C8–C10": 1.48, "C10–C11": 1.49, "C10–O15": 1.48, "Rh1–C16": 2.11, "Rh1–C18": 2.13, "C16–C18": 1.41, "C18–C20": 1.52, "C20–C23": 1.54, "Rh1–C26": 2.13, "C23–C26": 1.51, "Rh1–C28": 2.18, "C26–C28": 1.41, "C28–C30": 1.52, "C16–C33": 1.51, "C30–C33": 1.54}, "bader_charge_e": -1.72, "bader_charges_e": {"Rh1": 0.3, "C2": 0.03, "C6": 0.41, "O7": -1.4, "C8": -0.01, "C10": 0.3, "C11": -0.12, "O15": -1.36, "C16": -0.09, "C18": -0.09, "C20": 0.05, "C23": 0.06, "C26": -0.07, "C28": -0.09, "C30": 0.06, "C33": 0.05}, "work_function_eV": {"the_layer_alone": 4.77, "with_it": 3.98}, "wavenumbers_cm-1": "821i 10 44 50 65 85 108 122 129 137 164 171 186 207 242 250 266 293 322 337 346 346 364 376 402 433 446 456 468 486 508 547 557 600 653 666 678 686 716 749 766 784 804 828 840 859 877 883 932 957 958 964 980 988 1011 1018 1043 1055 1056 1070 1137 1149 1156 1167 1182 1201 1210 1222 1280 1285 1289 1315 1320 1349 1353 1362 1371 1407 1415 1416 1420 1436 1459 1462 1470 1485 1636 2874 2892 2899 2941 2943 2944 2952 2954 2955 2961 2976 2980 2991 3001 3023 3034 3042 3067", "structure_Å": "Rh1 0.00 0.00 2.60; C2 3.31 2.11 3.35; H3 2.51 2.21 4.11; H4 4.28 2.22 3.84; H5 3.19 2.94 2.63; C6 3.24 0.81 2.64; O7 2.03 0.54 1.99; C8 4.27 -0.03 2.40; H9 5.23 0.27 2.81; C10 4.25 -1.29 1.63; C11 5.46 -2.10 1.94; H12 5.20 -3.08 2.37; H13 6.18 -1.61 2.60; H14 6.01 -2.96 0.88; O15 3.01 -2.07 1.81; C16 -2.06 0.06 3.06; H17 -2.55 0.48 2.18; C18 -1.65 -1.29 2.97; H19 -1.86 -1.79 2.01; C20 -1.42 -2.23 4.14; H21 -1.70 -3.25 3.84; H22 -2.09 -1.96 4.97; C23 0.05 -2.22 4.60; H24 0.13 -2.54 5.65; H25 0.61 -2.96 4.00; C26 0.72 -0.88 4.40; H27 1.81 -0.93 4.29; C28 0.17 0.37 4.74; H29 0.86 1.21 4.86; C30 -1.19 0.57 5.39; H31 -1.14 1.42 6.09; H32 -1.44 -0.31 6.01; C33 -2.28 0.83 4.34; H34 -3.29 0.62 4.75; H35 -2.28 1.91 4.08; Rh(s) -0.41 -0.21 -0.04; Al(l) 1.83 -1.08 0.74; Al(l) 1.41 1.57 0.52; Rh(s) 4.26 -0.70 -0.46; Rh(s) 6.72 -1.57 0.12; Rh(s) 7.30 -4.23 0.00; Al(l) 2.60 -3.62 0.64"}}, "doubts": ["Some of these results are doubtful; see the notes after them."], "notes_on_the_results": {"doubts": ["On PET-MAD 23 of 112 starts of Rh(acac)(cod)* broke up, so it may split as it lands. Its state is only the lowest that stayed whole."]}, "run_times": ["a search for a fragment's layers with the learned potential PET-MAD (160 atoms): 5,094 s on 16 vCPUs (Intel Xeon).", "anneals by molecular dynamics, and relaxations with a learned potential, and not DFT (130 atoms): 38 s on one shared H100.", "relaxations with a learned potential, and not DFT (130 atoms): 1 s on one shared H100.", "rev-vdW-DF2 relaxation of a slab in our DFT code, 3 runs (130 atoms): 169 to 191 s each on 16 vCPUs (AMD EPYC, Intel Xeon).", "rev-vdW-DF2 single point on a slab in our DFT code, with a search for lower electronic states, 4 runs (130 to 165 atoms): 129 to 1,465 s each on 16 vCPUs (Intel Xeon).", "a search for a fragment's poses with the learned potential PET-MAD (165 atoms): 4,633 s on 16 vCPUs (Intel Xeon).", "a search for a step's saddles with the learned potential PET-MAD (165 atoms): 3,832 s on 16 vCPUs (AMD EPYC).", "rev-vdW-DF2 search for a saddle and its ends in our DFT code, with the learned potential PET-MAD choosing the steps (165 atoms): 5,620 s on 16 vCPUs (Intel Xeon).", "r²SCAN+rVV10 single point on a slab in our DFT code, with a search for lower electronic states, 2 runs (130 to 165 atoms): 261 to 309 s each on 16 vCPUs (AMD EPYC).", "optB88-vdW single point on a slab in our DFT code, with a search for lower electronic states, 2 runs (130 to 165 atoms): 178 to 231 s each on 16 vCPUs (AMD EPYC, Intel Xeon).", "RPBE single point on a slab in our DFT code, with a search for lower electronic states, 2 runs (130 to 165 atoms): 138 to 273 s each on 16 vCPUs (AMD EPYC, Intel Xeon).", "rev-vdW-DF2 force constants of an adsorbate by finite differences in our DFT code, 6 runs (165 atoms): 2,512 to 4,645 s each on 16 vCPUs (AMD EPYC, Intel Xeon)."]}